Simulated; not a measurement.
{"formula": "Cd3SeS2", "space_group": "Fdd2", "property": "point defect", "of": {"defect": "S on Se's site"}, "method": {"name": "DD-RSH-CAM supercell at one k-point, with the atoms held where r²SCAN+rVV10 left them after a search in PBEsol, and corrected for its size", "program": "VASP 6.6.1, with our DFT code for the band gap and the permittivities, and pydefect 0.10.1 for the correction"}, "notes": ["Charges from +2 to −2 were calculated, in a supercell of 72 atoms whose images lie 11.9 Å apart. There, at one mean-value k-point, away from Γ, VASP relaxed 17 defect structures with PBEsol, and then, with r²SCAN+rVV10, the best at each charge that the defect held. A relaxation stops, often at its first step in the second functional, once it is predicted to gain under 4 meV more in the first or 8 meV in the second, and that gain is counted. One that runs out of steps may have up to 50 meV left. The size correction (after Kumagai and Oba) uses a static permittivity of 9.3.", "An electron that might trap itself beside it wasn't sought. Only the nearest neighbours are listed, so longer bonds may be left out.", "The remaining notes are on the crystal's structure and ground state.", "The gap in r²SCAN+rVV10 is typically 20 to 30% too narrow, by our tests."], "caution": "Some of these results are doubtful; see the notes after them.", "values": {"host_band_gap_eV": 2.43, "stable_charges": [2, 0], "further_charges_may_be_stable": true, "transition_levels": [{"charges": "+2/0", "above_valence_band_eV": 0.0, "below_conduction_band_eV": 2.42}]}, "structure": {"cell": {"a": 8.391, "b": 25.18, "c": 11.857}, "sites": [["Cd", "16b", 0.0003, 0.2462, 0], ["Cd", "16b", 0.007, 0.0815, 0.5045], ["Cd", "16b", 0.0073, 0.4174, 0.5066], ["Se", "16b", 0.0007, 0.3317, 0.1283], ["S", "8a", 0, 0, 0.1292], ["S", "8a", 0, 0, 0.6293], ["S", "16b", 0.0004, 0.1656, 0.1284]], "relaxed_in": "r²SCAN+rVV10", "starting_structure": "a calculated one from the Alexandria database"}, "ground_state": {"method": "r²SCAN+rVV10", "program": "our DFT code", "energy_above_hull_meV_per_atom": 5, "magnetic_order": "none"}, "notes_on_the_results": {"notes": ["VASP then ran DD-RSH-CAM on two of the defect's structures and on the perfect cell, with the atoms held. Those are the states that were stable in r²SCAN or might become so, and the hybrid hasn't tested any other charge. The valence-band top is the perfect cell's highest level, moved by r²SCAN's step from its k-point to the true top, and the gap of 2.4 eV is DD-RSH-CAM's by our DFT code. DD-RSH-CAM's share of exact exchange falls from 100% at short range to 17% at long range, which is the inverse of the crystal's electronic permittivity, and is half way between at 0.4 Å.", "As the Fermi level rises through the gap, the defect's charge goes from +2 to 0. (+2/0) lies 0.00 eV above the valence-band top and 2.42 eV below the conduction-band bottom. It takes more than one electron at once, and there the charge +1 lies at most 0.00 eV higher (which is what a free hole adds to the charge of 0), so the size of any negative U isn't known. No negative state was found to be stable in the gap.", "Counting from the valence-band top, the study from r²SCAN+rVV10's energies, in HSE06's gap of 1.9 eV, has no level in the gap.", "At a charge of 0, it has 4 Cd at 2.54 Å, where Se had 4 Cd at 2.63 Å. At a charge of +2, it has 4 Cd at 2.43 to 2.55 Å, where Se had 4 Cd at 2.63 Å, and 2 S atoms have moved 1.1 Å off their sites, and two S have formed a bond of 2.13 Å.", "That near the valence-band top, and at so high a charge, (+2/0) may not lie in the gap at all, given the error of the correction for the cell's size."], "on_the_method": {"known_error": "This sort of defect wasn't checked systematically, but donors' levels deeper than 0.1 eV were 0.4 eV from measured ones on average, and anion vacancies' 0.2 eV."}}, "run_times": {"this_property": ["Our DFT code, r²SCAN DFPT permittivity and Born charges with their ground state (24 atoms, 48 k-points, 160-point k-mesh for the density and further k-points of its own for the field's response): 4.7 min on 16 vCPUs (AMD EPYC).", "Our DFT code, RPA@r²SCAN dielectric matrix at one q-point with its ground state (24 atoms, 2 k-points, 2,613 empty bands, 100 eV screening cutoff): 3.7 min on 16 vCPUs (AMD EPYC).", "Our DFT code, DD-RSH-CAM single point (24 atoms, 32 k-points): 7.3 min on 32 vCPUs (AMD EPYC).", "Our DFT code, r²SCAN single point (24 atoms, 25 k-points): 76 s on 4 vCPUs (AMD EPYC).", "Our DFT code, r²SCAN single point (24 atoms, 75 k-points): 25 s on 16 vCPUs (AMD EPYC).", "Our DFT code, r²SCAN single point with band energies (24 atoms, 25 k-points, bands at 33 k-points): 31 s on 16 vCPUs (AMD EPYC).", "Our DFT code, r²SCAN single point with band energies (24 atoms, 25 k-points, bands at 4 k-points): 43 s on 4 vCPUs (AMD EPYC).", "Our DFT code, HSE06 single point (24 atoms, 32 k-points): 5.1 min on 32 vCPUs (AMD EPYC).", "Our DFT code, r²SCAN single point with band energies (24 atoms, 32 k-points, bands at 4 k-points): 32 s on 4 vCPUs (AMD EPYC).", "Our DFT code, r²SCAN DFPT Γ-point phonons, permittivity and Born charges with their ground state (24 atoms, 48 k-points, 160-point k-mesh for the density and further k-points of its own for the field's response): 8.0 min on 16 vCPUs (AMD EPYC).", "pydefect, finite-size charge corrections, 15 runs: 2 to 3 s each on 4 vCPUs, summing to 31 s.", "Its runs, timed or not, include those on the perfect crystal, and the semilocal search for the defect's structures."]}}